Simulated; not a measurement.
{"formula": "CaSc3Ru2", "space_group": "P4/mmm", "property": "Mössbauer parameters", "of": {"nucleus": "99Ru"}, "method": {"name": "r²SCAN", "program": "dft", "known_error": "In our tests its isomer shifts missed 11 measured ones by 0.06 mm/s on average, of a range of 1.9."}, "notes": ["The parameters are for atoms at rest. Velocities are for the γ ray of 89.4 keV. The coupling is eQVzz, for the excited level's tabulated quadrupole moment Q of +231 mb (Stone, IAEA, INDC(NDS)-0833, 2021).", "The isomer shift is against Ru metal, from the density at the nucleus by a straight line that is fitted to the measured shifts of 11 sites. Four of those are complex ions, which we calculated in salts of our own choice. We haven't compared this nucleus's calculated couplings with measured ones."], "values": {"sites": {"Ru": {"isomer_shift_mm_per_s": -0.08, "quadrupole_coupling_mm_per_s": 0.24, "Vzz_1e21_V_per_m2": 3.15, "asymmetry": 0, "Vzz_axis": "along c"}}}, "structure": {"cell": {"a": 3.263, "c": 11.961}, "sites": [["Ca", "1a", 0, 0, 0], ["Sc", "1d", 0.5, 0.5, 0.5], ["Sc", "2h", 0.5, 0.5, 0.2445], ["Ru", "2g", 0, 0, 0.3623]], "relaxed_in": "r²SCAN", "starting_structure": "a guess, made by putting other elements into another crystal's structure, and relaxing or resizing it with learned potentials"}, "ground_state": {"method": "r²SCAN", "program": "dft", "energy_above_hull_meV_per_atom": 62, "magnetic_order": "none"}, "notes_on_the_results": {"notes": ["By Löwdin's projections, Ru's d orbitals hold 7.60 electrons, and dxy + dx²−y² − (dxz + dyz)/2 − dz² is −0.07, with z along the axis of Vzz. These counts move charge from anions to cations, so they compare only between sites with like neighbours, and to about 0.03 electron. A positive imbalance makes Vzz more positive, but uneven p orbitals, which aren't counted, often outweigh it."]}, "run_times": {"this_property": ["r²SCAN single point with electric field gradients (6 atoms, 3,240 k-points): 12 s on 16 vCPUs (AMD EPYC).", "r²SCAN single point with electric field gradients (6 atoms, 1,452 k-points): 18 s on 4 vCPUs (AMD EPYC).", "r²SCAN single point (6 atoms, 726 k-points): 13 s on 4 vCPUs (AMD EPYC).", "Together these used 5.3 vCPU-minutes."]}}